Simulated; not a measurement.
{"formula": "K3CuF7", "space_group": "P4/mbm", "property": "electric field gradients and quadrupole couplings", "method": {"name": "r²SCAN", "program": "dft", "known_error": "In our tests on 74 crystals, none a known magnet or with a U, 83 quadrupole couplings lay typically 10% from the measured ones, but small ones can be far off, and in four salts with nearly degenerate d orbitals Fe's Mössbauer splittings were mostly 1.6 to 3 times too large."}, "notes": ["The gradients are for atoms at rest. Vzz is the tensor's principal value of largest size. A coupling is the size of eQVzz/h, for the isotope's tabulated quadrupole moment Q (Stone, IAEA, INDC(NDS)-0833, 2021). A site's number counts its element's sites in the structure's order.", "The remaining notes are on the crystal's structure and ground state.", "Without a U, r²SCAN can turn an insulating oxide or halide with moments into a metal.", "r²SCAN can give a metal moments that are too large, or that the real one lacks, and can choose the wrong order."], "caution": "The crystal's structure or ground state is in some doubt; see the notes after the results.", "structure": {"cell": {"a": 7.608, "c": 5.705}, "sites": [["K", "2a", 0, 0, 0], ["K", "4h", 0.1816, 0.6816, 0.5], ["Cu", "2d", 0, 0.5, 0], ["F", "2b", 0, 0, 0.5], ["F", "4g", 0.164, 0.664, 0], ["F", "8k", 0.3803, 0.8803, 0.2341]], "relaxed_in": "r²SCAN", "starting_structure": "a calculated one from the Alexandria database"}, "values": {"sites": {"K1": {"Vzz_1e21_V_per_m2": -0.78, "asymmetry": 0.02, "isotope": "39K", "quadrupole_coupling_size_MHz": 1.13, "highest_NQR_line_MHz": 0.567}, "K2": {"Vzz_1e21_V_per_m2": 0.59, "asymmetry": 0.35, "isotope": "39K", "quadrupole_coupling_size_MHz": 0.866, "highest_NQR_line_MHz": 0.442}, "Cu": {"Vzz_1e21_V_per_m2": 11.1, "asymmetry": 0.06, "Vzz_axis": "at right angles to c (towards a neighbouring F)", "isotope": "63Cu", "quadrupole_coupling_size_MHz": 58.9, "highest_NQR_line_MHz": 29.5}, "F1": {"Vzz_1e21_V_per_m2": 4.69, "asymmetry": 0.1}, "F2": {"Vzz_1e21_V_per_m2": 24.4, "asymmetry": 0.03}, "F3": {"Vzz_1e21_V_per_m2": 17.7, "asymmetry": 0.01}}}, "ground_state": {"method": "r²SCAN", "program": "dft", "energy_above_hull_meV_per_atom": 17, "magnetic_order": "ferrimagnetic", "kind_of_order_is_decided_in_this_method": false}, "notes_on_the_results": {"notes": ["Among the atoms of Cu, Vzz lies along 2 different directions.", "By Löwdin's projections, Cu's d orbitals hold 8.72 electrons, and dxy + dx²−y² − (dxz + dyz)/2 − dz² is +0.25, with z along the axis of Vzz. These counts move charge from anions to cations, so they compare only between sites with like neighbours, and to about 0.03 electron. A positive imbalance makes Vzz more positive, but uneven p orbitals, which aren't counted, often outweigh it.", "At K1, K2, F1, F2 and F3, a coarser mesh of k-points may change the gradient by up to a quarter, or by 0.04 × 10²¹ V/m² where it is small.", "The gradients are those of the magnetic state, whose order, uneven filling of the orbitals or slight distortion can give a site a gradient or an asymmetry that the structure's symmetry forbids. Where it makes a site's atoms differ, the largest is given. Vzz runs from −0.55 to +0.59 at K2. An NQR line leaves out the hyperfine field of that order, which would split it.", "The remaining notes are on the crystal's structure and ground state.", "The magnetic order is undecided, since the lowest states are too close to rank with confidence.", "The ground state's Fermi level lies about 0.1 eV below a gap of about 0.7 eV, with 2 holes between them for every 22 atoms."]}, "run_times": {"this_property": ["r²SCAN single point with electric field gradients, 2 runs (22 atoms, spin-polarised): 96 s (300 k-points) and 4.0 min (588 k-points) on 16 vCPUs (Intel Xeon).", "r²SCAN single point (22 atoms, 300 k-points, spin-polarised): 77 s on 16 vCPUs (AMD EPYC).", "Together these used 1.8 vCPU-hours."]}}